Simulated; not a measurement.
{"formula": "La2Ti2O7", "space_group": "Fd-3m", "property": "orbital make-up of the electronic states", "method": {"name": "r²SCAN, with Löwdin's projections of the states", "program": "our DFT code", "known_error": "In our tests on 61 crystals, our DFT code and VASP agreed within 0.05 eV on a centre and 1 point on a share nine times in ten, but another choice of orbitals often changes a share by 10 to 60% of itself, and typically moves a centre by 0.1 eV, or by 0.3 for an early metal's d and 0.7 for a metal's p."}, "notes": ["Our DFT code projects the states on free atoms' orbitals, made orthogonal by Löwdin's method, and our own script averages over energy, so counts and shares are approximate.", "A shell's centre is the mean energy of the middle 80% of its filled states, over all its element's atoms, and its marks are the means around their 10% and 90% points. Its count includes its share of the bonds, so a formally empty shell has one too.", "What a shell has below the lowest energy that is counted, as in the 2s bands of N, O and F, is left out, so its count can be short.", "Energies are from the valence-band top, and states are counted down to −12 eV. A shell may have gaps between its marks, so its centre is a mean and needn't be a level. Weight in a distant band can pull a mark far out, and the centre too.", "The shares of the highest filled and the lowest empty state are means over any states that are degenerate with them. Those within 0.3 eV can differ, since a flatter band nearby can outweigh that state.", "The rest of the states lies in shells that aren't named, such as most elements' outer s, or in no orbital, as between the atoms. Most metals' empty p shells aren't projected on, so their neighbours' counts and shares take in part of that weight.", "The d shell of La is wide enough to take in part of the neighbours' states, so its weight in the filled states can be too high.", "The f shell of La is empty in the free atom, so its count is mixed in from other states, and its weight in the filled states depends much on the projection.", "The remaining notes are on the crystal's structure and ground state.", "In a wide-gap oxide of Ti, V, Nb, Ta, Mo or W, the gap in r²SCAN is typically 0 to 15% below the measured edge of absorption, by our tests."], "caution": "The crystal's structure or ground state is in some doubt; see the notes after the results.", "values": {"filled_shells": {"La 5d": {"electrons_per_atom": 1.1, "centre_eV": -2.65, "lower_mark_eV": -3.8, "upper_mark_eV": -0.9}, "La 4f": {"electrons_per_atom": 0.2, "centre_eV": -1.61, "lower_mark_eV": -3.3, "upper_mark_eV": -0.5}, "Ti 3d": {"electrons_per_atom": 1.9, "centre_eV": -2.74, "lower_mark_eV": -3.7, "upper_mark_eV": -1.1}, "O 2p": {"electrons_per_atom": 4.8, "centre_eV": -1.93, "lower_mark_eV": -3.6, "upper_mark_eV": -0.5}}, "shares_within_0.3_eV_of_the_valence_band_top_percent": {"O 2p": 94, "La 5d": 2, "Ti 3d": 1, "La 4f": 1, "the rest": 2}, "shares_within_0.3_eV_of_the_conduction_band_bottom_percent": {"Ti 3d": 89, "O 2p": 7, "La 5d": 2, "La 4f": 1, "the rest": 1}, "shares_of_the_highest_filled_state_percent": {"O 2p": 97, "La 4f": 1, "the rest": 2}, "shares_of_the_lowest_empty_state_percent": {"Ti 3d": 95, "O 2p": 2, "La 5d": 1, "the rest": 1}}, "structure": {"origin_choice": 2, "cell": {"a": 10.428}, "sites": [["La", "16c", 0, 0, 0], ["Ti", "16d", 0.5, 0.5, 0.5], ["O", "8a", 0.125, 0.125, 0.125], ["O", "48f", 0.428, 0.125, 0.125]], "relaxed_in": "r²SCAN", "starting_structure": "a calculated one from the Open Quantum Materials Database"}, "ground_state": {"method": "r²SCAN", "program": "our DFT code", "energy_above_hull_meV_per_atom": 62, "magnetic_order": "none"}, "notes_on_the_results": {"notes": ["The remaining notes are on the crystal's structure and ground state.", "The crystal lies 62 meV per atom above another structure of this formula, a measured one (COD 1001022) in space group P2_1."]}, "run_times": {"this_property": ["Our DFT code, r²SCAN single point with density of states (22 atoms, 4×4×4 k-mesh, 9×9×9 k-mesh for the density of states): 12 s on 16 vCPUs (AMD EPYC)."]}}